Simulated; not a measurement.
{"formula": "PbLaO2Cl", "space_group": "P2_1/m", "property": "Bader charges", "method": {"name": "r²SCAN, with Bader's analysis of the density", "program": "our DFT code", "known_error": "In our tests on over 100 crystals, our DFT code's and VASP's mean charges of an element differed by 0.01 e in the median, and by about 0.3 e at most, in perchlorates, where our DFT code's match a calculation with all the electrons."}, "notes": ["Sites are numbered by element in the order of the structure's list, and are given only where an element's atoms differ by 0.05 e or more.", "A Bader charge is not an oxidation state: in a salt it's usually smaller, and in an alloy it also counts how the atoms share the space.", "Our own script averages the atoms' charges, and gives any maximum of the density on a bond between two like atoms of a non-metal or metalloid to those atoms.", "The values leave out spin–orbit coupling.", "The remaining notes are on the crystal's structure and ground state.", "The gap in r²SCAN is typically 20 to 30% too narrow, by our tests.", "With spin–orbit coupling a gap in r²SCAN is usually too narrow, so it needn't be nearer the real one than the gap without."], "values": {"mean_charges_e": {"Pb": 1.31, "La": 2.11, "O": -1.31, "Cl": -0.81}, "charges_of_unlike_sites_e": {"O1": -1.34, "O2": -1.28}, "mean_basin_volumes_Å3": {"Pb": 28.7, "La": 20.1, "O": 15.1, "Cl": 33.2}}, "structure": {"cell": {"a": 6.971, "b": 4.098, "c": 8.363, "beta": 108}, "sites": [["Pb", "2e", 0.1815, 0.25, 0.4316], ["La", "2e", 0.1672, 0.25, 0.9083], ["O", "2e", 0.0071, 0.25, 0.1228], ["O", "2e", 0.9976, 0.25, 0.6196], ["Cl", "2e", 0.5585, 0.25, 0.1959]], "relaxed_in": "r²SCAN", "starting_structure": "a calculated one from the Alexandria database"}, "ground_state": {"method": "r²SCAN", "program": "our DFT code", "energy_above_hull_meV_per_atom": 24, "magnetic_order": "none"}, "run_times": {"this_property": ["Our DFT code, r²SCAN single point with Bader charges (10 atoms, 168 k-points): 40 s on 4 vCPUs (Intel Xeon)."]}}